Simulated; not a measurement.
{"formula": "BaF2", "space_group": "Pnma", "property": "point defect", "of": {"defect": "interstitial Li"}, "method": {"name": "HSE06 supercell at one k-point, with the atoms held where r²SCAN left them after a search in PBEsol, and corrected for its size", "program": "VASP 6.6.1, with our DFT code for the band gap and the permittivities, and pydefect 0.10.1 for the correction"}, "notes": ["Charges from +1 to −1 were calculated, in a supercell of 48 atoms whose images lie 10.4 Å apart. There, at one mean-value k-point, away from Γ, VASP relaxed nine defect structures with PBEsol, and then, with r²SCAN, the best at each charge that the defect held. A relaxation stops, often at its first step in the second functional, once it is predicted to gain under 4 meV more in the first or 8 meV in the second, and that gain is counted. One that runs out of steps may have up to 50 meV left. The size correction (after Kumagai and Oba) uses a static permittivity of 10.1 to 11.3 by axis.", "A charge more negative than 0 would be unusual for this defect, and isn't counted.", "Only its likeliest places were calculated, so a lower one may have been missed. Only the nearest neighbours are listed, so longer bonds may be left out.", "The remaining notes are on the crystal's structure and ground state.", "A real form can lie above another if it is made at high pressure or temperature. DFT can also misrank two forms, as r²SCAN puts rutile above anatase, and hcp Co above bcc.", "The gap of a halide in r²SCAN is typically 25 to 35% too narrow, by our tests."], "caution": "Some of these results are doubtful; see the notes after them.", "values": {"host_band_gap_eV": 9.12, "stable_charges": [1, 0], "further_charges_may_be_stable": true, "transition_levels": [{"charges": "+1/0", "above_valence_band_eV": 8.48, "below_conduction_band_eV": 0.64}]}, "structure": {"cell": {"a": 6.692, "b": 4.042, "c": 7.929}, "sites": [["Ba", "4c", 0.2492, 0.25, 0.1161], ["F", "4c", 0.3578, 0.25, 0.4308], ["F", "4c", 0.4699, 0.25, 0.8305]], "relaxed_in": "r²SCAN", "starting_structure": "a calculated one from the Materials Project"}, "ground_state": {"method": "r²SCAN", "program": "our DFT code", "energy_above_hull_meV_per_atom": 20, "magnetic_order": "none"}, "notes_on_the_results": {"notes": ["VASP then ran HSE06 on four of the defect's structures and on the perfect cell, with the atoms held. Those are the states that were stable in r²SCAN or might become so, and the hybrid hasn't tested any other charge. The valence-band top is the perfect cell's highest level, moved by r²SCAN's step from its k-point to the true top, and the gap of 9.1 eV is HSE06's by our DFT code.", "As the Fermi level rises through the gap, the defect's charge seems to go from +1 to 0, then −1. (+1/0) lies 8.48 eV above the valence-band top and 0.64 eV below the conduction-band bottom. (0/−1) isn't settled, and came out 8.81 eV above the valence-band top and 0.31 eV below the conduction-band bottom.", "Counting from the valence-band top, the study from r²SCAN's energies, in the same gap, has (+1/0) at 7.89 eV. That study's energy at a charge of 0 isn't plain r²SCAN's, whose self-interaction tends to spread a carrier. The trapped electron's energy is taken from its orbital, as calculated in the same structure without that carrier. Not all of that study's levels are settled.", "At a charge of +1, it has 4 F at 1.76 to 1.92 Å. At a charge of 0, with one unpaired electron and 83% of the atoms' spin on four Ba, it has 4 F at 1.78 to 1.89 Å. At a charge of −1, it has 4 F at 1.78 to 1.91 Å.", "With self-interaction taken out, the study in r²SCAN traps an electron 1.23 eV from the conduction-band bottom, at a charge of 0. Methods can differ by half an eV or more on such a carrier, even on one structure.", "At a charge of −1 at least one starting structure didn't settle, or rearranged the whole cell, and is left out. At a charge of −1 the defect has more electrons than its kind usually holds. The extra electrons may be trapped on the host's atoms beside it, and no run shows whether they would be lower if trapped far away.", "No starting structure put a second electron into the first one's distortion, so a state with two may lie lower than any here, which would deepen its level or add one.", "HSE06 often makes so wide a gap too narrow, by a few tenths of an eV or, in the widest, by over 2 eV, so levels may lie further from one edge or both than is given, and one just inside the true gap may be missed.", "The remaining notes are on the crystal's structure and ground state.", "The crystal lies 20 meV per atom above another structure of this formula, a measured one (COD 9009004) in space group Fm-3m."], "on_the_method": {"known_error": "This sort of defect wasn't checked systematically, but donors' levels deeper than 0.1 eV were 0.3 eV from measured ones on average, and anion vacancies' 0.5 eV."}}, "run_times": {"this_property": ["Our DFT code, r²SCAN single point (12 atoms, 54 k-points): 9 s on 4 vCPUs (AMD EPYC).", "Our DFT code, HSE06 single point (12 atoms, 45 k-points): 27 s on 16 vCPUs (AMD EPYC).", "Our DFT code, r²SCAN single point with band energies (12 atoms, 108 k-points, bands at 4 k-points): 12 s on 4 vCPUs (AMD EPYC).", "Our DFT code, r²SCAN DFPT Γ-point phonons, permittivity and Born charges with their ground state (12 atoms, 54 k-points, further k-points of its own for the field's response): 25 s on 16 vCPUs (AMD EPYC).", "pydefect, finite-size charge corrections, 18 runs: 2 to 4 s each on 4 vCPUs (AMD EPYC), summing to 57 s.", "Its runs, timed or not, include those on the perfect crystal, and the semilocal search for the defect's structures."]}}